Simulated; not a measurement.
{"formula": "NbCr2", "space_group": "Fd-3m", "property": "shifts of the vibrations at Γ with pressure", "method": {"name": "harmonic modes at Γ, from force constants by perturbation theory in r²SCAN, in cells with 2% less and more volume, with the shape and atoms relaxed", "program": "The DFT code, with our own scripts for the modes and their slopes", "known_error": "In our only test on a metal, Sb, the slope was nearly twice the measured one, while in 14 insulators without moments, half of 62 measured slopes, all under 10 cm⁻¹ per GPa, were met within 0.4."}, "notes": ["A Grüneisen parameter is −d ln ν/d ln V, and a slope is that times the frequency over the bulk modulus, both at zero pressure and 0 K.", "In our tests, two codes' Grüneisen parameters differed by up to 0.15 for lines above 170 cm⁻¹, and mostly by up to 0.4 for those from 90 to 150, and none under 90 was compared.", "The k-points can move a metal's low modes far: in our tests a denser mesh raised one by half in one metal, and made a large imaginary one real in another.", "The remaining notes are on the crystal's structure and ground state.", "r²SCAN puts the magnetic metals Cr, Fe and Co too low in energy beside many of their compounds, so one that has been made can seem unstable, most of all where that element is among its competing phases."], "caution": "Some of these results are doubtful; see the notes after them.", "structure": {"origin_choice": 2, "cell": {"a": 6.914}, "sites": [["Nb", "8a", 0.125, 0.125, 0.125], ["Cr", "16d", 0.5, 0.5, 0.5]], "relaxed_in": "r²SCAN", "starting_structure": "a measured one from the Crystallography Open Database"}, "values": {"highest_mode_slope_cm-1_per_GPa": 3.2, "highest_mode_gruneisen_parameter": 1.88, "least_gruneisen_parameter_of_modes_from_50_cm-1": 0.58, "modes": [{"frequency_cm-1": 197, "symmetry": "T1u", "allowed_in": "infrared", "gruneisen_parameter": 1.63, "slope_cm-1_per_GPa": 1.3, "kinetic_energy_and_motion": "Cr 56%, Nb 44%"}, {"frequency_cm-1": 198, "symmetry": "T2g", "allowed_in": "Raman", "gruneisen_parameter": 1.63, "slope_cm-1_per_GPa": 1.3, "kinetic_energy_and_motion": "Nb 100%"}, {"frequency_cm-1": 236, "symmetry": "T2u", "allowed_in": "neither Raman nor infrared", "gruneisen_parameter": 0.58, "slope_cm-1_per_GPa": 0.6, "kinetic_energy_and_motion": "Cr 100%"}, {"frequency_cm-1": 307, "symmetry": "Eu", "allowed_in": "neither Raman nor infrared", "gruneisen_parameter": 1.41, "slope_cm-1_per_GPa": 1.8, "kinetic_energy_and_motion": "Cr 100%"}, {"frequency_cm-1": 313, "symmetry": "T1u", "allowed_in": "infrared", "gruneisen_parameter": 1.84, "slope_cm-1_per_GPa": 2.4, "kinetic_energy_and_motion": "Cr 91%"}, {"frequency_cm-1": 408, "symmetry": "A2u", "allowed_in": "neither Raman nor infrared", "gruneisen_parameter": 1.88, "slope_cm-1_per_GPa": 3.2, "kinetic_energy_and_motion": "Cr 100%"}], "bulk_modulus_GPa": 242}, "measured": ["Measured: bulk modulus 229.4 GPa (experiment quoted from Chu et al. 1995)."], "ground_state": {"method": "r²SCAN", "program": "dft", "energy_above_hull_meV_per_atom": 151, "magnetic_order": "none"}, "notes_on_the_results": {"notes": ["If it's really a metal, free electrons largely hide the infrared lines.", "A separate calculation of its harmonic spectrum, by frozen waves, found no imaginary mode at its own wavevectors."]}, "run_times": {"this_property": ["r²SCAN relaxation in a fixed cell, 3 runs (6 atoms, 10×10×10 k-mesh, 1 step): 8 to 13 s each on 4 vCPUs (Intel Xeon), summing to 30 s.", "r²SCAN DFPT Γ-point phonons with their ground state, 3 runs (6 atoms, 10×10×10 k-mesh): 93 s to 2.7 min each on 16 vCPUs, summing to 6.5 min.", "Together these used 1.8 vCPU-hours."]}}